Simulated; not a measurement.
{"formula": "In2WO6", "space_group": "P4_2/mnm", "property": "Seebeck coefficient against doping and temperature", "of": {"carriers": "holes"}, "method": {"name": "Boltzmann equation at a constant relaxation time, on r²SCAN's bands with spin–orbit coupling", "program": "The DFT code and BoltzTraP2 26.3.1", "known_error": "In our only tests with gaps over 1 eV in r²SCAN, on three oxides and TiCoSb, whose gaps reach 2.2 eV, it fell short of all 14 measured coefficients, typically by a third. Our checks add no k-points between the lines that a note describes, so a value can occasionally be off by several times what they show, above all where many bands cross near an edge, as in a supercell."}, "notes": ["Each mass is that of one parabolic band with as many holes and the same conductivity or Seebeck coefficient.", "The values without an axis are for grains of all orientations side by side.", "While one sign of carrier conducts, the coefficient depends on how the relaxation time changes with energy, and not on its length. The second set of values has scattering in proportion to the density of states, which in doped crystals missed measurements by more, nearly always falling short, and sometimes had the wrong sign.", "Doping only moves the Fermi level in the static crystal's bands, which is crude at 10²¹ per cm³. Phonon drag and polarons are left out, and whether the crystal can be so doped or so heated isn't calculated.", "The remaining notes are on the crystal's structure and ground state.", "The gap in r²SCAN is typically 20 to 30% too narrow, by our tests."], "caution": "Some of these results are doubtful; see the notes after them.", "values": {"net_doping_per_cm3": [1e+18, 1e+19, 1e+20, 1e+21], "seebeck_coefficient_microvolt_per_K": {"300 K": [583, 386, 197, 61], "600 K": [683, 485, 291, 129], "900 K": [750, 552, 356, 178]}, "seebeck_coefficient_with_scattering_by_density_of_states_microvolt_per_K": {"300 K": [530, 333, 147, 9], "600 K": [615, 417, 223, 56], "900 K": [673, 475, 278, 99]}, "seebeck_coefficient_by_axis_microvolt_per_K": {"a": {"300 K": [584, 387, 199, 70], "600 K": [688, 490, 296, 134], "900 K": [755, 556, 360, 181]}, "c": {"300 K": [581, 383, 194, 38], "600 K": [670, 471, 276, 113], "900 K": [737, 539, 343, 169]}}, "conductivity_over_relaxation_time_1e18_per_ohm_m_s": {"300 K": [0.013, 0.13, 1.2, 9.3], "600 K": [0.01, 0.1, 1.0, 8.3], "900 K": [0.0084, 0.083, 0.82, 7.1]}, "conductivity_over_relaxation_time_by_axis_1e18_per_ohm_m_s": {"a": {"300 K": [0.014, 0.14, 1.3, 10], "600 K": [0.011, 0.11, 1.1, 9.4], "900 K": [0.0093, 0.093, 0.91, 8.1]}, "c": {"300 K": [0.011, 0.11, 1.1, 7.2], "600 K": [0.0087, 0.087, 0.84, 6.1], "900 K": [0.0065, 0.065, 0.63, 5.2]}}, "undoped_seebeck_coefficient_microvolt_per_K": {"900 K": -748}, "undoped_seebeck_coefficient_with_scattering_by_density_of_states_microvolt_per_K": {"900 K": -1093}, "undoped_seebeck_coefficient_by_axis_microvolt_per_K": {"a": {"900 K": -457}, "c": {"900 K": -1014}}, "undoped_conductivity_over_relaxation_time_1e18_per_ohm_m_s": {"900 K": 2e-05}, "undoped_conductivity_over_relaxation_time_by_axis_1e18_per_ohm_m_s": {"a": {"900 K": 1.5e-05}, "c": {"900 K": 3.2e-05}}, "undoped_carriers_of_each_sign_per_cm3": {"900 K": 470000000000000.0}, "fermi_level_below_the_valence_band_top_eV": {"300 K": [-0.11, -0.05, 0.02, 0.15], "600 K": [-0.28, -0.17, -0.04, 0.12], "900 K": [-0.49, -0.31, -0.13, 0.08]}, "conductivity_mass_in_electron_masses": {"300 K": [2.2, 2.2, 2.3, 3.0], "600 K": [2.7, 2.7, 2.8, 3.4], "900 K": [3.4, 3.4, 3.4, 4.0]}, "seebeck_mass_in_electron_masses": {"300 K": [2.0, 2.0, 2.0, 2.1], "600 K": [2.2, 2.2, 2.2, 2.5], "900 K": [2.4, 2.4, 2.5, 2.6]}, "highest_power_factor_over_relaxation_time_1e10_W_per_m_K2_s": {"300 K": 5.2, "600 K": 14, "900 K": 23}, "doping_at_that_power_factor_per_cm3": {"300 K": 2e+20, "600 K": 1e+21, "900 K": 1e+21}, "seebeck_coefficient_at_that_power_factor_microvolt_per_K": {"300 K": 145, "600 K": 129, "900 K": 178}, "gap_of_these_bands_eV": 2.03}, "structure": {"cell": {"a": 4.817, "c": 9.561}, "sites": [["In", "4e", 0, 0, 0.3355], ["W", "2a", 0, 0, 0], ["O", "4f", 0.2829, 0.2829, 0], ["O", "8j", 0.3117, 0.3117, 0.3504]], "relaxed_in": "r²SCAN", "starting_structure": "a calculated one from the Alexandria database"}, "ground_state": {"method": "r²SCAN", "program": "dft", "energy_above_hull_meV_per_atom": 23, "magnetic_order": "none"}, "notes_on_the_results": {"notes": ["The bands have a gap of 2.03 eV, against a gap of 2.04 eV without spin–orbit coupling.", "Within 0.3 eV of their top, the valence bands have maxima at Γ (one valley).", "The sums count the calculated bands' states within 1.2 eV of the band edges, with BoltzTraP2's limit on the Fermi function's argument (fd._FD_XMAX) set to 60. For the second set, our script finds the mean squared velocity at each energy in bins of 0.005 meV, on up to eight randomly shifted k-meshes.", "BoltzTraP2 interpolated the bands from 239 k-points that symmetry leaves distinct, and misses further points near the edges by about 1 meV. The crystal's lattice planes lie up to 9.6 Å apart, so each k-point near a band edge was put on a line of 12 across the zone, at right angles to those planes. As a check, the sums were repeated with lines of half as many, and with a Fourier series that is smoother from one line to the next, each time with other random shifts. That changes the given tables of Seebeck coefficients and conductivities by 5% or less, with a coefficient's size taken as at least 86 μV/K and at most 500.", "The undoped values hang on the gap, and the coefficient above all on the assumption that electrons and holes have the same relaxation time. At 900 K they hold only for a perfect crystal, since a real one's defects can outnumber so few carriers. At 300 and 600 K so few carriers cross the gap that they aren't given.", "The highest power factor is sought among the dopings of 10¹⁷ to 10²¹ per cm³ that give the coefficient the carriers' own sign, and leave the Fermi level within 0.5 eV of the gap. At 600 and 900 K it is still rising at one of those limits.", "The remaining notes are on the crystal's structure and ground state.", "The crystal lies 23 meV per atom above another structure of this formula, one built by analogy with a form of Fe₂WO₆, in space group Pbcn."]}, "run_times": {"this_property": ["r²SCAN+SOC single point with band energies, 3 runs (18 atoms, 75 k-points): from 12 s (bands at 20 k-points) to 20 s (bands at 49 k-points) on 16 vCPUs (AMD EPYC), summing to 47 s.", "r²SCAN+SOC single point with band energies (18 atoms, 75 k-points, bands at 170 k-points): 32 s on 16 vCPUs (Intel Xeon).", "BoltzTraP2, band interpolation and Boltzmann transport, 3 runs (18 atoms, 13 bands): from 11 s to 18 s (both of those: 239 irreducible k-points) on 4 vCPUs (AMD EPYC), summing to 40 s.", "BoltzTraP2, band interpolation and search for valleys (18 atoms, 13 bands, 75 irreducible k-points): 2 s on 4 vCPUs (AMD EPYC).", "Together these used 24 vCPU-minutes."]}}